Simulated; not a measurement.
{"formula": "CuMnO2", "space_group": "C2/m", "property": "magnetic order and moments", "units": {"net spin moment": "μB per formula unit", "spin moment of Mn": "μB"}, "notes": ["An atom's calculated moment is the spin within a sphere whose radius is about 0.4 of its shortest bond. That isn't what is measured: in an ionic crystal it leaves out part of the ion's spin, a tenth in one test. So no difference from a measured moment is worked out.", "A ground state's magnetic order is among collinear orders.", "A ground state's net spin moment is of the spins alone.", "A ground state's spin moment of Mn is of the spin within an atomic sphere.", "A hybrid's magnetic order is among a few collinear orders from r²SCAN's search.", "The starting structure is a calculated one from the Materials Project, with 4 atoms in the primitive cell.", "The ground states with a U are in r²SCAN+U (U = 1.7 eV on Mn) and PBE+U (U = 3.9 eV on Mn).", "Each ground state has the lowest of a few collinear magnetic orders, which needn't be the real crystal's.", "A method without structure_from relaxed the crystal itself. Its time sums all of its runs on this crystal, with any search of magnetic orders. A method with structure_from starts from that ground state, whose runs its time leaves out, and so does one with relaxed_again_from, which then relaxes the crystal by its own method. Runs on elements and free atoms, which many crystals share, are mostly left out too. Machines differ, so like runs' times can differ severalfold. K-points are counted before symmetry."], "calculated": {"GGAs": [{"method": "AM05", "program": "VASP 6.6.1", "qualified_as": {"net spin moment": "in its own antiferromagnetic order"}, "values": {"magnetic order": "antiferromagnetic", "net spin moment": 0.0, "spin moment of Mn": 3.05}}, {"method": "BLYP", "program": "our DFT code", "qualified_as": {"net spin moment": "in its own antiferromagnetic order"}, "values": {"magnetic order": "antiferromagnetic", "net spin moment": 0.0, "spin moment of Mn": 3.12}, "vCPU_hours": 0.48, "longest_run": "Our DFT code, BLYP single point with band energies (8 atoms, 400 k-points, bands at 645 k-points, spin-polarised): 18 s on 16 vCPUs (Intel Xeon)"}, {"method": "PBE", "program": "VASP 6.6.1", "qualified_as": {"net spin moment": "in its own antiferromagnetic order"}, "values": {"magnetic order": "antiferromagnetic", "net spin moment": 0.0, "spin moment of Mn": 3.12}}, {"method": "PBE", "program": "our DFT code", "qualified_as": {"net spin moment": "in its own antiferromagnetic order"}, "values": {"magnetic order": "antiferromagnetic", "net spin moment": 0.0, "spin moment of Mn": 3.11}, "vCPU_hours": 0.5, "longest_run": "Our DFT code, PBE single point (16 atoms, 100 k-points, spin-polarised, light settings): 17 s on 16 vCPUs (Intel Xeon)"}, {"method": "PBEsol", "program": "our DFT code", "qualified_as": {"net spin moment": "in its own antiferromagnetic order"}, "values": {"magnetic order": "antiferromagnetic", "net spin moment": 0.0, "spin moment of Mn": 3.03}, "vCPU_hours": 0.63, "longest_run": "Our DFT code, PBEsol relaxation (4 atoms, 4,608 k-points, spin-polarised, 5 steps): 45 s on 16 vCPUs (AMD EPYC)"}, {"method": "PBEsol", "program": "VASP 6.6.1", "qualified_as": {"net spin moment": "in its own antiferromagnetic order"}, "values": {"magnetic order": "antiferromagnetic", "net spin moment": 0.0, "spin moment of Mn": 3.04}}, {"method": "revPBE", "program": "our DFT code", "qualified_as": {"net spin moment": "in its own antiferromagnetic order"}, "values": {"magnetic order": "antiferromagnetic", "net spin moment": 0.0, "spin moment of Mn": 3.16}, "vCPU_hours": 0.46, "longest_run": "Our DFT code, revPBE relaxation (8 atoms, 192 k-points, spin-polarised, 6 steps): 16 s on 16 vCPUs (Intel Xeon)"}, {"method": "RPBE", "program": "our DFT code", "qualified_as": {"net spin moment": "in its own antiferromagnetic order"}, "values": {"magnetic order": "antiferromagnetic", "net spin moment": 0.0, "spin moment of Mn": 3.18}, "vCPU_hours": 0.52, "longest_run": "Our DFT code, RPBE single point with band energies (8 atoms, 400 k-points, bands at 595 k-points, spin-polarised): 29 s on 16 vCPUs (Intel Xeon)"}], "GGAs with dispersion forces": [{"method": "BEEF-vdW", "program": "VASP 6.6.1", "qualified_as": {"net spin moment": "in its own antiferromagnetic order"}, "values": {"magnetic order": "antiferromagnetic", "net spin moment": 0.0, "spin moment of Mn": 3.22}}, {"method": "optB86b-vdW", "program": "VASP 6.6.1", "qualified_as": {"net spin moment": "in its own antiferromagnetic order"}, "values": {"magnetic order": "antiferromagnetic", "net spin moment": 0.0, "spin moment of Mn": 3.09}}, {"method": "optB88-vdW", "program": "VASP 6.6.1", "qualified_as": {"net spin moment": "in its own antiferromagnetic order"}, "values": {"magnetic order": "antiferromagnetic", "net spin moment": 0.0, "spin moment of Mn": 3.1}}, {"method": "PBE+D3", "program": "our DFT code", "qualified_as": {"net spin moment": "in its own antiferromagnetic order"}, "values": {"magnetic order": "antiferromagnetic", "net spin moment": 0.0, "spin moment of Mn": 3.09}, "vCPU_hours": 0.65, "longest_run": "Our DFT code, PBE+D3 single point with band energies (8 atoms, 450 k-points, bands at 730 k-points, spin-polarised): 35 s on 16 vCPUs (Intel Xeon)"}, {"method": "rev-vdW-DF2", "program": "VASP 6.6.1", "qualified_as": {"net spin moment": "in its own antiferromagnetic order"}, "values": {"magnetic order": "antiferromagnetic", "net spin moment": 0.0, "spin moment of Mn": 3.09}}, {"method": "revPBE+D3", "program": "our DFT code", "qualified_as": {"net spin moment": "in its own antiferromagnetic order"}, "values": {"magnetic order": "antiferromagnetic", "net spin moment": 0.0, "spin moment of Mn": 3.12}, "vCPU_hours": 0.73, "longest_run": "Our DFT code, revPBE+D3 relaxation (4 atoms, 4,608 k-points, spin-polarised, 4 steps): 29 s on 16 vCPUs (Intel Xeon)"}, {"method": "rVV10", "program": "VASP 6.6.1", "qualified_as": {"net spin moment": "in its own antiferromagnetic order"}, "values": {"magnetic order": "antiferromagnetic", "net spin moment": 0.0, "spin moment of Mn": 3.09}}, {"method": "vdW-DF-cx", "program": "VASP 6.6.1", "qualified_as": {"net spin moment": "in its own antiferromagnetic order"}, "values": {"magnetic order": "antiferromagnetic", "net spin moment": 0.0, "spin moment of Mn": 3.08}}, {"method": "vdW-DF2", "program": "VASP 6.6.1", "qualified_as": {"net spin moment": "in its own antiferromagnetic order"}, "values": {"magnetic order": "antiferromagnetic", "net spin moment": 0.0, "spin moment of Mn": 3.15}}, {"method": "vdW-DF3-opt2", "program": "VASP 6.6.1", "qualified_as": {"net spin moment": "in its own antiferromagnetic order"}, "values": {"magnetic order": "antiferromagnetic", "net spin moment": 0.0, "spin moment of Mn": 3.07}}], "meta-GGAs": [{"method": "LAK", "program": "VASP 6.6.1", "qualified_as": {"net spin moment": "in its own antiferromagnetic order"}, "values": {"magnetic order": "antiferromagnetic", "net spin moment": 0.0, "spin moment of Mn": 3.34}}, {"method": "revTPSS", "program": "VASP 6.6.1", "qualified_as": {"net spin moment": "in its own antiferromagnetic order"}, "values": {"magnetic order": "antiferromagnetic", "net spin moment": 0.0, "spin moment of Mn": 3.14}}, {"method": "r²SCAN", "program": "our DFT code", "qualified_as": {"net spin moment": "in its own antiferromagnetic order"}, "values": {"magnetic order": "antiferromagnetic", "net spin moment": 0.0, "spin moment of Mn": 3.26}, "vCPU_hours": 0.87, "longest_run": "Our DFT code, r²SCAN single point with band energies (8 atoms, 420 k-points, bands at 730 k-points, spin-polarised): 61 s on 16 vCPUs (Intel Xeon)"}, {"method": "r²SCAN", "program": "VASP 6.6.1", "qualified_as": {"net spin moment": "in its own antiferromagnetic order"}, "values": {"magnetic order": "antiferromagnetic", "net spin moment": 0.0, "spin moment of Mn": 3.27}}, {"method": "r²SCAN", "program": "ABINIT 10.8.3", "qualified_as": {"net spin moment": "in its own antiferromagnetic order"}, "values": {"magnetic order": "antiferromagnetic", "net spin moment": 0.0, "spin moment of Mn": 3.26}}, {"method": "r²SCAN+D3", "program": "our DFT code", "qualified_as": {"net spin moment": "in its own antiferromagnetic order"}, "values": {"magnetic order": "antiferromagnetic", "net spin moment": 0.0, "spin moment of Mn": 3.25}, "vCPU_hours": 0.48, "longest_run": "Our DFT code, r²SCAN+D3 single point with band energies (8 atoms, 450 k-points, bands at 730 k-points, spin-polarised): 18 s on 16 vCPUs (AMD EPYC)"}, {"method": "r²SCAN+D4", "program": "our DFT code", "qualified_as": {"net spin moment": "in its own antiferromagnetic order"}, "values": {"magnetic order": "antiferromagnetic", "net spin moment": 0.0, "spin moment of Mn": 3.26}, "vCPU_hours": 0.46, "longest_run": "Our DFT code, r²SCAN+D4 single point with band energies (8 atoms, 420 k-points, bands at 730 k-points, spin-polarised): 15 s on 16 vCPUs (AMD EPYC)"}, {"method": "r²SCAN+rVV10", "program": "our DFT code", "qualified_as": {"net spin moment": "in its own antiferromagnetic order"}, "values": {"magnetic order": "antiferromagnetic", "net spin moment": 0.0, "spin moment of Mn": 3.25}, "vCPU_hours": 0.59, "longest_run": "Our DFT code, r²SCAN+rVV10 relaxation (8 atoms, 216 k-points, spin-polarised, 5 steps): 21 s on 16 vCPUs (Intel Xeon)"}, {"method": "SCAN", "program": "VASP 6.6.1", "qualified_as": {"net spin moment": "in its own antiferromagnetic order"}, "values": {"magnetic order": "antiferromagnetic", "net spin moment": 0.0, "spin moment of Mn": 3.22}}], "functionals with a Hubbard U": [{"method": "PBE+U", "program": "our DFT code", "qualified_as": {"net spin moment": "in its own antiferromagnetic order"}, "values": {"magnetic order": "antiferromagnetic", "net spin moment": 0.0, "spin moment of Mn": 3.48}, "vCPU_hours": 0.53, "longest_run": "Our DFT code, PBE+U single point with band energies (8 atoms, 400 k-points, bands at 646 k-points, spin-polarised): 23 s on 16 vCPUs (AMD EPYC)"}, {"method": "r²SCAN+U", "program": "our DFT code", "qualified_as": {"net spin moment": "in its own antiferromagnetic order"}, "values": {"magnetic order": "antiferromagnetic", "net spin moment": 0.0, "spin moment of Mn": 3.38}, "vCPU_hours": 0.91, "longest_run": "Our DFT code, r²SCAN+U relaxation (4 atoms, 384 k-points, spin-polarised, 6 steps): 37 s on 4 vCPUs (AMD EPYC)"}, {"method": "PBEsol with its own U and V", "program": "our DFT code", "structure_from": "r²SCAN+U", "calculation": "linear response for U and V", "magnetic_order_of_its_ground_state": "antiferromagnetic", "values": {"spin moment of Mn": 3.48}, "vCPU_hours": 0.81, "longest_run": "Our DFT code, PBEsol+U+V self-consistent Hubbard parameters by DFPT with ground states and bands (8 atoms, 24 k-points, 6-point q-mesh, spin-polarised): 3.0 min on 16 vCPUs (AMD EPYC)"}, {"method": "r²SCAN with its own U and V", "program": "our DFT code", "structure_from": "r²SCAN+U", "calculation": "linear response for U and V in r²SCAN", "magnetic_order_of_its_ground_state": "antiferromagnetic", "values": {"spin moment of Mn": 3.55}, "vCPU_hours": 13, "longest_run": "Our DFT code, r²SCAN+U+V self-consistent Hubbard parameters by finite-difference linear response in the cell and a supercell, with ground states and bands (64 atoms, 4 k-points, spin-polarised): 13 min on 60 vCPUs (AMD EPYC)"}], "hybrid functionals": [{"method": "B3LYP", "program": "our DFT code", "qualified_as": {"net spin moment": "in its own antiferromagnetic order"}, "values": {"magnetic order": "antiferromagnetic", "net spin moment": 0.0, "spin moment of Mn": 3.3}, "vCPU_hours": 2.9, "longest_run": "Our DFT code, B3LYP single point (8 atoms, 96 k-points, spin-polarised): 2.5 min on 16 vCPUs (AMD EPYC)"}, {"method": "HSE06", "program": "our DFT code", "qualified_as": {"net spin moment": "in its own antiferromagnetic order"}, "values": {"magnetic order": "antiferromagnetic", "net spin moment": 0.0, "spin moment of Mn": 3.32}, "vCPU_hours": 2.1, "longest_run": "Our DFT code, HSE06 single point (8 atoms, 96 k-points, spin-polarised): 2.0 min on 16 vCPUs (AMD EPYC)"}, {"method": "HSE06+D3", "program": "our DFT code", "qualified_as": {"net spin moment": "in its own antiferromagnetic order"}, "values": {"magnetic order": "antiferromagnetic", "net spin moment": 0.0, "spin moment of Mn": 3.3}, "vCPU_hours": 2.1, "longest_run": "Our DFT code, HSE06+D3 single point (8 atoms, 96 k-points, spin-polarised): 1.8 min on 16 vCPUs (Intel Xeon)"}, {"method": "HSEsol", "program": "our DFT code", "qualified_as": {"net spin moment": "in its own antiferromagnetic order"}, "values": {"magnetic order": "antiferromagnetic", "net spin moment": 0.0, "spin moment of Mn": 3.28}, "vCPU_hours": 5.5, "longest_run": "Our DFT code, HSEsol relaxation (8 atoms, 96 k-points, spin-polarised, 6 steps): 8.4 min on 16 vCPUs (Intel Xeon)"}, {"method": "PBE0", "program": "our DFT code", "qualified_as": {"net spin moment": "in its own antiferromagnetic order"}, "values": {"magnetic order": "antiferromagnetic", "net spin moment": 0.0, "spin moment of Mn": 3.32}, "vCPU_hours": 3.3, "longest_run": "Our DFT code, PBE0 single point (8 atoms, 96 k-points, spin-polarised): 4.5 min on 16 vCPUs (AMD EPYC)"}, {"method": "r²SCAN0", "program": "our DFT code", "qualified_as": {"net spin moment": "in its own antiferromagnetic order"}, "values": {"magnetic order": "antiferromagnetic", "net spin moment": 0.0, "spin moment of Mn": 3.36}, "vCPU_hours": 3.5, "longest_run": "Our DFT code, r²SCAN0 single point (8 atoms, 96 k-points, spin-polarised): 5.8 min on 16 vCPUs (Intel Xeon)"}, {"method": "r²SCANh", "program": "our DFT code", "qualified_as": {"net spin moment": "in its own antiferromagnetic order"}, "values": {"magnetic order": "antiferromagnetic", "net spin moment": 0.0, "spin moment of Mn": 3.31}, "vCPU_hours": 2.4, "longest_run": "Our DFT code, r²SCANh single point (8 atoms, 96 k-points, spin-polarised): 2.4 min on 16 vCPUs (Intel Xeon)"}]}, "without_a_value": [{"methods": ["r²SCAN-L in VASP"], "why": "Our set-up doesn't run it."}, {"methods": ["OFR2 in VASP"], "why": "Our set-up doesn't run it."}]}